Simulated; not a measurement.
{"formula": "Y3ONS2", "space_group": "C2/m", "property": "Seebeck coefficient against doping and temperature", "of": {"carriers": "electrons"}, "method": {"name": "Boltzmann equation at a constant relaxation time, on r²SCAN's bands with spin–orbit coupling", "program": "The DFT code and BoltzTraP2 26.3.1", "known_error": "In our only tests with gaps over 1 eV in r²SCAN, on three oxides and TiCoSb, whose gaps reach 2.2 eV, it fell short of all 14 measured coefficients, typically by a third. Our checks add no k-points between the lines that a note describes, so a value can occasionally be off by several times what they show, above all where many bands cross near an edge, as in a supercell."}, "notes": ["Each mass is that of one parabolic band with as many electrons and the same conductivity or Seebeck coefficient.", "While one sign of carrier conducts, the coefficient depends on how the relaxation time changes with energy, and not on its length. The second set of values has scattering in proportion to the density of states, which in doped crystals missed measurements by more, nearly always falling short, and sometimes had the wrong sign.", "The highest power factor is sought among the dopings of 10¹⁷ to 10²¹ per cm³ that give the coefficient the carriers' own sign, and leave the Fermi level within 0.5 eV of the gap.", "Doping only moves the Fermi level in the static crystal's bands, which is crude at 10²¹ per cm³. Phonon drag and polarons are left out, and whether the crystal can be so doped or so heated isn't calculated.", "The remaining notes are on the crystal's structure and ground state.", "The gap in r²SCAN is typically 20 to 30% too narrow, by our tests."], "caution": "Some of these results are doubtful; see the notes after them.", "values": {"net_doping_per_cm3": [1e+18, 1e+19, 1e+20, 1e+21], "seebeck_coefficient_microvolt_per_K": {"300 K": [-570, -373, -186, -35], "600 K": [-650, -452, -256, -86], "900 K": [-698, -500, -303, -126]}, "seebeck_coefficient_with_scattering_by_density_of_states_microvolt_per_K": {"300 K": [-516, -320, -145, -26], "600 K": [-613, -416, -224, -45], "900 K": [-658, -460, -264, -76]}, "seebeck_coefficient_by_axis_microvolt_per_K": {"best conducting": {"300 K": [-575, -378, -191, -33], "600 K": [-652, -454, -257, -72], "900 K": [-691, -493, -295, -108]}, "second": {"300 K": [-564, -367, -177, -24], "600 K": [-636, -438, -242, -110], "900 K": [-701, -503, -308, -158]}, "third": {"300 K": [-510, -312, -120, -172], "600 K": [-659, -462, -286, -243], "900 K": [-804, -607, -419, -245]}}, "conductivity_over_relaxation_time_1e18_per_ohm_m_s": {"300 K": [0.026, 0.26, 2.5, 21], "600 K": [0.024, 0.24, 2.3, 20], "900 K": [0.021, 0.21, 2.1, 18]}, "conductivity_over_relaxation_time_by_axis_1e18_per_ohm_m_s": {"best conducting": {"300 K": [0.061, 0.61, 6.1, 55], "600 K": [0.058, 0.58, 5.8, 49], "900 K": [0.052, 0.52, 5.2, 43]}, "second": {"300 K": [0.012, 0.12, 1.2, 5.8], "600 K": [0.01, 0.1, 0.98, 7.1], "900 K": [0.009, 0.09, 0.88, 7.8]}, "third": {"300 K": [0.0039, 0.038, 0.3, 1.2], "600 K": [0.0025, 0.025, 0.23, 3.1], "900 K": [0.0031, 0.031, 0.31, 4.6]}}, "fermi_level_above_the_conduction_band_bottom_eV": {"300 K": [-0.1, -0.04, 0.03, 0.2], "600 K": [-0.27, -0.15, -0.02, 0.19], "900 K": [-0.45, -0.27, -0.08, 0.16]}, "conductivity_mass_in_electron_masses": {"300 K": [1.1, 1.1, 1.1, 1.4], "600 K": [1.2, 1.2, 1.2, 1.4], "900 K": [1.3, 1.3, 1.3, 1.5]}, "seebeck_mass_in_electron_masses": {"300 K": [1.8, 1.8, 1.8, 1.2], "600 K": [1.7, 1.7, 1.7, 1.5], "900 K": [1.6, 1.6, 1.6, 1.6]}, "highest_power_factor_over_relaxation_time_1e10_W_per_m_K2_s": {"300 K": 9.2, "600 K": 19, "900 K": 30}, "doping_at_that_power_factor_per_cm3": {"300 K": 2e+20, "600 K": 3e+20, "900 K": 6e+20}, "seebeck_coefficient_at_that_power_factor_microvolt_per_K": {"300 K": -147, "600 K": -165, "900 K": -156}, "gap_of_these_bands_eV": 2.59}, "structure": {"cell": {"a": 15.134, "b": 3.825, "c": 9.522, "beta": 99.54}, "sites": [["Y", "4i", 0.0524, 0, 0.2625], ["Y", "4i", 0.1967, 0, 0.672], ["Y", "4i", 0.3895, 0, 0.0555], ["O", "4i", 0.4599, 0, 0.8613], ["N", "4i", 0.0951, 0, 0.8055], ["S", "4i", 0.2152, 0, 0.1519], ["S", "4i", 0.3648, 0, 0.5302]], "relaxed_in": "r²SCAN", "starting_structure": "a calculated one, made by putting other elements into a structure from the Materials Project or the Crystallography Open Database and relaxing it with the learned potential PET-OMat"}, "ground_state": {"method": "r²SCAN", "program": "dft", "energy_above_hull_meV_per_atom": 7, "magnetic_order": "none"}, "notes_on_the_results": {"notes": ["The bands have a gap of 2.59 eV, against a gap of 2.59 eV without spin–orbit coupling.", "Within 0.3 eV of their bottom, the conduction bands have minima at the zone-boundary point k = (1, 0, 0) (one valley), at a point near k = (1, 0.29, 0) (2 valleys, 0.24 eV higher) and at the zone-boundary point k = (1, 0, −0.5) (one valley, 0.25 eV higher). Here k is in the reciprocal axes of the conventional cell. Valleys with a barrier of under 15 meV between them count as one. Where two bands cross, the interpolation can make the crossing look like a valley.", "The sums count the calculated bands' states within 1.2 eV of the band edges, with BoltzTraP2's limit on the Fermi function's argument (fd._FD_XMAX) set to 60. For the second set, our script finds the mean squared velocity at each energy in bins of 0.005 meV, on up to eight randomly shifted k-meshes.", "BoltzTraP2 interpolated the bands from 717 k-points that symmetry leaves distinct, and misses further points near the edges by about 1 meV. The crystal's lattice planes lie up to 9.4 Å apart, so each k-point near a band edge was put on a line of 12 across the zone, at right angles to those planes. As a check, the sums were repeated with lines of half as many, and with a Fourier series that is smoother from one line to the next, each time with other random shifts. That changes the given tables of Seebeck coefficients and conductivities by 1% or less, with a coefficient's size taken as at least 86 μV/K and at most 500.", "The values without an axis are for grains of all orientations side by side. In so low a symmetry the axes are the conductivity's principal ones, which are found anew at each doping and temperature. It can conduct under 5% as well along the third as it does at best, so the coefficient there is of little use."]}, "run_times": {"this_property": ["r²SCAN+SOC single point with band energies, 3 runs (14 atoms, 36 k-points): from 22 s (bands at 146 k-points) to 59 s (bands at 192 k-points) on 16 vCPUs, summing to 1.7 min.", "r²SCAN+SOC single point with band energies, 2 runs (14 atoms, 36 k-points, bands at 189 k-points): 72 to 73 s each on 16 vCPUs (Intel Xeon).", "BoltzTraP2, band interpolation and Boltzmann transport, 3 runs (14 atoms, 10 bands): from 14 s to 16 s (both of those: 717 irreducible k-points) on 4 vCPUs (Intel Xeon), summing to 45 s.", "BoltzTraP2, band interpolation and search for valleys (14 atoms, 10 bands, 345 irreducible k-points): 4 s on 4 vCPUs (AMD EPYC).", "Together these used 70 vCPU-minutes."]}}